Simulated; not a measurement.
{"formula": "CaSnO3", "space_group": "R-3", "property": "effective masses", "method": {"name": "r²SCAN without spin–orbit coupling or phonons, as the bare bands' conductivity masses, averaged over each edge's carriers at 300 K", "program": "The DFT code and BoltzTraP2 26.3.1"}, "notes": ["A carrier's mass is the harmonic mean over directions.", "The distance to the next band is the least at one k-point, among the states within 0.1 eV of the edge.", "Coordinates of k are in the reciprocal axes of the conventional cell.", "The remaining notes are on the crystal's structure and ground state.", "A real form can lie above another if it is made at high pressure or temperature. DFT can also misrank two forms, as r²SCAN puts rutile above anatase, and hcp Co above bcc.", "The gap in r²SCAN is typically 20 to 30% too narrow, by our tests."], "caution": "Some of these results are doubtful; see the notes after them.", "values": {"electron_mass_mₑ": 0.4, "electron_masses_by_direction_mₑ": {"in the ab plane": 0.37, "along c": 0.46}, "electron_density_of_states_mass_mₑ": 0.39, "effective_density_of_conduction_states_at_300_K_per_cm3": 6.2e+18, "conduction_bottom_at": "Γ", "distance_to_the_next_conduction_band_eV": 3.25, "hole_mass_mₑ": 3.6, "hole_masses_by_direction_mₑ": {"in the ab plane": 3.4, "along c": 4.1}, "hole_density_of_states_mass_mₑ": 17, "effective_density_of_valence_states_at_300_K_per_cm3": 1.7e+21, "valence_top_at": "near k = (0.1, 0.27, 0.59)", "distance_to_the_next_valence_band_eV": 0.0}, "structure": {"cell": {"a": 5.502, "c": 15.302}, "sites": [["Ca", "6c", 0, 0, 0.1376], ["Sn", "6c", 0, 0, 0.3456], ["O", "18f", 0.0196, 0.3885, 0.924]], "relaxed_in": "r²SCAN", "starting_structure": "a measured one from the Crystallography Open Database"}, "ground_state": {"method": "r²SCAN", "program": "dft", "energy_above_hull_meV_per_atom": 13, "magnetic_order": "none"}, "notes_on_the_results": {"notes": ["The remaining notes are on the crystal's structure and ground state.", "The crystal lies 13 meV per atom above another structure of this formula, a measured one (COD 9015404) in space group Pnma."], "on_the_method": {"known_error": "We have no test on bands as narrow as its holes', whose masses depend strongly on the functional, and whose real carriers often hop as small polarons, while in our tests the electrons' masses of 12 semiconductors were 8% off HSE06's."}}, "run_times": {"this_property": ["r²SCAN single point with band energies, 2 runs (10 atoms, 4×4×4 k-mesh): 4 s (bands at 1 k-point) and 7 s (bands at 74 k-points) on 4 vCPUs.", "r²SCAN single point with band energies, 4 runs (10 atoms, 4×4×4 k-mesh): from 5 s (bands at 268 k-points) to 13 s (bands at 320 k-points) on 16 vCPUs (AMD EPYC), summing to 29 s.", "BoltzTraP2, band interpolation and Boltzmann transport (10 atoms, 6 bands, 591 irreducible k-points): 11 s on 4 vCPUs (AMD EPYC).", "Together these used 9.2 vCPU-minutes."]}}